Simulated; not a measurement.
{"formula": "YScRh", "space_group": "P-62m", "property": "electric field gradients and quadrupole couplings", "method": {"name": "r²SCAN", "program": "dft", "known_error": "In our tests on 74 crystals, 83 quadrupole couplings of various elements lay typically 10% from the measured ones, and within 25% four times in five, though small ones can be far off."}, "notes": ["The gradients are for atoms at rest. Vzz is the tensor's principal value of largest size. A coupling is the size of eQVzz/h, for the isotope's tabulated quadrupole moment Q (Stone, IAEA, INDC(NDS)-0833, 2021). A site's number counts its element's sites in the structure's order."], "caution": "Some of these results are doubtful; see the notes after them.", "structure": {"cell": {"a": 7.036, "c": 4.608}, "sites": [["Y", "3f", 0.4108, 0, 0], ["Sc", "3g", 0.7415, 0, 0.5], ["Rh", "1a", 0, 0, 0], ["Rh", "2d", "1/3", "2/3", 0.5]], "relaxed_in": "r²SCAN", "starting_structure": "a calculated one from the Alexandria database"}, "values": {"sites": {"Y": {"Vzz_1e21_V_per_m2": 3.07, "asymmetry": 0.78}, "Sc": {"Vzz_1e21_V_per_m2": 1.09, "asymmetry": 0.67, "Vzz_axis": "at right angles to c", "isotope": "45Sc", "quadrupole_coupling_size_MHz": 5.81, "highest_NQR_line_MHz": 1.19}, "Rh1": {"Vzz_1e21_V_per_m2": -7.14, "asymmetry": 0.0}, "Rh2": {"Vzz_1e21_V_per_m2": -10.5, "asymmetry": 0.0}}}, "ground_state": {"method": "r²SCAN", "program": "dft", "energy_above_hull_meV_per_atom": 43, "magnetic_order": "none"}, "notes_on_the_results": {"notes": ["At Y, Rh1 and Rh2, a coarser mesh of k-points may change the gradient by up to a quarter, or by 0.04 × 10²¹ V/m² where it is small.", "The remaining notes are on the crystal's structure and ground state.", "The crystal lies 43 meV per atom above another structure of this formula, one built by analogy with a form of TbRhSb, in space group Pnma."]}, "run_times": {"this_property": ["r²SCAN single point with electric field gradients (9 atoms, 2,592 k-points): 29 s on 16 vCPUs (Intel Xeon).", "r²SCAN single point with electric field gradients (9 atoms, 1,134 k-points): 23 s on 4 vCPUs (AMD EPYC).", "Together these used 9.3 vCPU-minutes."]}}